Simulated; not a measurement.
{"formula": "Zr2Al", "space_group": "P6_3/mmc", "property": "shifts of the vibrations at Γ with pressure", "method": {"name": "harmonic modes at Γ, from force constants by perturbation theory in r²SCAN, in cells with 2% less and more volume, with the shape and atoms relaxed", "program": "The DFT code, with our own scripts for the modes and their slopes", "known_error": "In our only test on a metal, Sb, the slope was nearly twice the measured one, while in 14 insulators without moments, half of 62 measured slopes, all under 10 cm⁻¹ per GPa, were met within 0.4."}, "notes": ["A Grüneisen parameter is −d ln ν/d ln V, and a slope is that times the frequency over the bulk modulus, both at zero pressure and 0 K.", "In our tests, two codes' Grüneisen parameters differed by up to 0.15 for lines above 170 cm⁻¹, and mostly by up to 0.4 for those from 90 to 150, and none under 90 was compared. For a line near 90 cm⁻¹ that pressure softens fast, they were −5.9 and −4.4.", "In our tests on 20 non-magnetic metals in r²SCAN, 1.5 times the k-points along each axis changed the highest line's Grüneisen parameter by 3% or less in 18, and by 10 and 14% in the other two.", "The k-points can move a metal's low modes far: in our tests a denser mesh raised one by half in one metal, and made a large imaginary one real in another."], "caution": "Some of these results are doubtful; see the notes after them.", "structure": {"cell": {"a": 4.899, "c": 5.937}, "sites": [["Zr", "2a", 0, 0, 0], ["Zr", "2c", "1/3", "2/3", 0.25], ["Al", "2d", "1/3", "2/3", 0.75]], "relaxed_in": "r²SCAN", "starting_structure": "a calculated one from the Materials Project"}, "values": {"highest_mode_slope_cm-1_per_GPa": 4.1, "highest_mode_gruneisen_parameter": 1.45, "least_gruneisen_parameter_of_modes_from_50_cm-1": 0.7, "modes": [{"frequency_cm-1": 113, "symmetry": "B1g", "allowed_in": "neither Raman nor infrared", "gruneisen_parameter": 0.7, "slope_cm-1_per_GPa": 0.8, "kinetic_energy_and_motion": "Zr 87%"}, {"frequency_cm-1": 131, "symmetry": "E2g", "allowed_in": "Raman", "gruneisen_parameter": 1.4, "slope_cm-1_per_GPa": 1.7, "kinetic_energy_and_motion": "Zr 84%, Al 16%"}, {"frequency_cm-1": 134, "symmetry": "E2u", "allowed_in": "neither Raman nor infrared", "gruneisen_parameter": 1.5, "slope_cm-1_per_GPa": 1.9, "kinetic_energy_and_motion": "Zr 100%"}, {"frequency_cm-1": 152, "symmetry": "B2u", "allowed_in": "neither Raman nor infrared", "gruneisen_parameter": 1.6, "slope_cm-1_per_GPa": 2.2, "kinetic_energy_and_motion": "Zr 100%"}, {"frequency_cm-1": 172, "symmetry": "E1u", "allowed_in": "infrared", "gruneisen_parameter": 1.88, "slope_cm-1_per_GPa": 3.0, "kinetic_energy_and_motion": "Zr 92%"}, {"frequency_cm-1": 195, "symmetry": "A2u", "allowed_in": "infrared", "gruneisen_parameter": 0.99, "slope_cm-1_per_GPa": 1.8, "kinetic_energy_and_motion": "Zr 84%, Al 16%"}, {"frequency_cm-1": 278, "symmetry": "A2u", "allowed_in": "infrared", "gruneisen_parameter": 1.6, "slope_cm-1_per_GPa": 4.2, "kinetic_energy_and_motion": "Al 71%, Zr 29%"}, {"frequency_cm-1": 286, "symmetry": "B1g", "allowed_in": "neither Raman nor infrared", "gruneisen_parameter": 1.52, "slope_cm-1_per_GPa": 4.1, "kinetic_energy_and_motion": "Al 87%"}, {"frequency_cm-1": 293, "symmetry": "E1u", "allowed_in": "infrared", "gruneisen_parameter": 1.46, "slope_cm-1_per_GPa": 4.0, "kinetic_energy_and_motion": "Al 79%, Zr 21%"}, {"frequency_cm-1": 302, "symmetry": "E2g", "allowed_in": "Raman", "gruneisen_parameter": 1.45, "slope_cm-1_per_GPa": 4.1, "kinetic_energy_and_motion": "Al 84%, Zr 16%"}], "bulk_modulus_GPa": 107, "percent_change_of_axes_for_1_percent_of_volume": {"a": 0.31, "c": 0.37}}, "ground_state": {"method": "r²SCAN", "program": "dft", "energy_above_hull_meV_per_atom": 11, "magnetic_order": "none"}, "notes_on_the_results": {"notes": ["If it's really a metal, free electrons largely hide the infrared lines.", "A separate calculation of its harmonic spectrum, by frozen waves, found no imaginary mode at its own wavevectors.", "The remaining notes are on the crystal's structure and ground state.", "Learned potentials relaxed some other structures of this formula and put them higher, and DFT didn't calculate them, so one may still be lower."]}, "run_times": {"this_property": ["r²SCAN relaxation in a fixed cell, 3 runs (6 atoms, 900 k-points, 1 step): 6 to 8 s each on 4 vCPUs, summing to 21 s.", "r²SCAN relaxation in a fixed cell, 2 runs (6 atoms, 900 k-points, 1 step): 6 s each on 16 vCPUs (AMD EPYC).", "r²SCAN DFPT Γ-point phonons with their ground state, 3 runs (6 atoms, 900 k-points): 93 s to 2.0 min each on 16 vCPUs (AMD EPYC), summing to 5.2 min.", "Together these used 88 vCPU-minutes."]}}